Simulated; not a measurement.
{"material": "amorphous SiO₂/largely crystalline HfO₂ with an oxide layer of 50% La and 50% Na", "family": "dipole layers between amorphous silica and largely crystalline hafnia", "design": {"dopant": "Na", "codopant": "La", "share": 50}, "added_cations_1e14_per_cm2": {"La": 3.63, "Na": 3.63}, "method": "Learned potentials made this structure. NEP89 quenched the two films, and PET-MAD relaxed them, and then, with every mass set to 25 u, melted the middle of the stack at 5000 K, held it at 3200 K for 4.5 ps, cooled it to 1400 K in 9 ps and then to 100 K, and relaxed it. r²SCAN at 500 eV (PAW, Γ point, dipole correction) then relaxed it for up to 12 steps, towards 0.12 eV/Å. Atoms tagged 0 stayed where the potentials put them, and those tagged 2 moved as one body. The undoped stacks' and crystalline oxides' values were calculated beforehand in the DFT code, with the same PAW files. A threshold shift is the vacuum step of a blank, which is the same stack with a layer of HfO₂, less this stack's.", "check_against_measurements": "This method missed its check: for six elements, differences between mean shifts were 0.32 V off, where 0.25 was allowed and predicting no change gives 0.44. That supports a large change's direction, and not its size. The other quantities are unchecked. No measured shift was compared for Na.", "limits": "There is no silicon channel, gate metal or fixed charge, and the layer was put at the interface by hand. The potentials have no explicit long-range electrostatics. PET-MAD's energies favour large dipoles more than r²SCAN's do, so it probably exaggerates differences between layers. The slab's free faces can set its gap. The melt's height is fixed by an assumed volume for each oxide, which the added thickness mostly repeats.", "note": "This is one small glass. Its step scatters from glass to glass by 0.6 to 1.2 V, depending on the layer, so only the mean of many is a prediction. A state's shares are as the DFT code divides it among the atoms, and another division would give other shares.", "zero_of_the_shifts": "The blank only adds HfO₂ to HfO₂, which should shift nothing, yet its vacuum step lies 0.26 ± 0.05 V from that of the stack with no layer, for an unknown cause. So the zero of these shifts is unsure by about that much, and those from the blank were mostly more negative than the measured ones.", "threshold_shift_of_all_cells_V": {"mean": -1.167, "standard_error": 0.083, "cells": 125, "mean_from_the_stack_with_no_layer": -0.897}, "r2SCAN": {"vacuum_step_hafnia_less_silica_eV": -0.799, "slab_gap_eV": 4.286, "highest_filled_state_shares": {"O": 0.95, "Si": 0.0, "Hf": 0.04, "La": 0.0, "Na": 0.0}, "lowest_empty_state_shares": {"O": 0.4, "Si": 0.0, "Hf": 0.6, "La": 0.0, "Na": 0.0}, "threshold_shift_V": 0.252, "largest_force_left_eV_per_angstrom": 0.084, "dopants": {"La": {"effective_coordination_number": 5.59, "oxygen_bond_angstrom": 2.45, "share_of_its_oxygens_on_Si": 0.37, "share_of_its_oxygens_on_Hf": 0.68}, "Na": {"effective_coordination_number": 4.21, "oxygen_bond_angstrom": 2.362, "share_of_its_oxygens_on_Si": 0.56, "share_of_its_oxygens_on_Hf": 0.5}}, "Si_O_Si_bridges": 41, "oxygens_on_one_Si": 14, "O_O_bonds": 0}, "structure_from_the_learned_potentials": {"cell_angstrom": [10.5, 10.5, 29.0], "elements": "O O Si Si O O O O O Si O O O Si Si Si O O Si O Si O O Si O Si O Si O O O O O O O Si Si O Si O Si Si Si O O O Si Si O Si O O O O Si O O Si O O O O O O Si O O O O O Si O Hf O O O O Hf Hf Hf O O O O O Hf O Hf O Hf O O O O Hf Hf O O Hf O O O Hf Hf Hf O O O O Hf O O Hf O O Hf Hf O O O O O O O O Hf O Hf O O O O Hf O O O Hf Hf O Hf O O Hf O La O La O O La La Na O Na Na O O O Na O", "tags": "0101110001010011111010110011101101100000001000010100000110111011010100112212122211112121211122221212111212221122211211221221111211121221222112121111111111111111", "positions_angstrom": [[4.548, 9.423, 6.462], [9.752, 3.68, 9.487], [1.286, 8.733, 9.071], [0.696, 0.919, 10.118], [6.005, 2.271, 12.835], [3.892, 1.935, 11.28], [8.358, 1.677, 8.632], [8.595, 7.397, 7.926], [8.01, 4.345, 7.737], [4.819, 5.633, 10.292], [7.079, 8.586, 5.973], [9.73, 0.481, 10.728], [4.397, 6.359, 8.849], [4.321, 5.8, 7.352], [3.894, 9.282, 13.861], [4.564, 1.625, 12.758], [8.772, 8.583, 10.188], [3.771, 5.274, 13.847], [9.205, 4.463, 10.826], [0.946, 1.65, 8.614], [9.297, 7.293, 9.387], [2.76, 8.645, 8.384], [5.951, 1.464, 9.861], [3.05, 3.798, 14.267], [8.089, 6.135, 5.746], [7.242, 4.876, 6.393], [8.463, 7.912, 16.303], [4.592, 2.403, 9.886], [4.533, 10.487, 12.959], [6.336, 0.711, 5.49], [6.033, 6.206, 11.083], [3.462, 5.918, 11.234], [6.229, 2.314, 7.53], [2.039, 3.775, 13.017], [10.336, 2.529, 13.575], [0.662, 1.818, 7.004], [0.393, 9.435, 6.396], [3.767, 2.085, 8.464], [6.037, 2.273, 5.932], [2.039, 2.406, 6.428], [8.977, 3.139, 8.201], [6.831, 1.205, 8.53], [9.169, 9.576, 11.442], [0.237, 0.528, 6.097], [6.647, 10.227, 7.909], [4.456, 2.57, 5.791], [3.451, 2.866, 7.047], [9.343, 9.268, 16.406], [1.895, 8.942, 5.955], [0.736, 3.11, 12.387], [9.952, 2.892, 6.919], [6.951, 3.549, 5.421], [3.434, 4.455, 7.329], [9.718, 8.455, 5.803], [8.378, 7.651, 6.338], [4.834, 4.008, 9.973], [0.11, 4.452, 11.668], [3.227, 8.516, 6.81], [7.85, 10.021, 12.221], [10.229, 8.794, 12.356], [3.794, 2.334, 14.052], [3.613, 6.975, 6.482], [2.468, 3.839, 15.754], [4.205, 7.787, 13.157], [6.135, 9.835, 6.412], [8.984, 5.982, 10.258], [0.512, 7.299, 9.248], [10.458, 9.051, 17.654], [0.296, 9.447, 8.009], [5.799, 5.492, 6.786], [3.263, 6.441, 12.772], [1.456, 9.93, 10.177], [1.512, 0.191, 22.05], [5.347, 8.945, 21.571], [8.475, 0.116, 16.692], [0.144, 0.195, 23.523], [8.075, 2.878, 15.301], [9.35, 1.94, 23.15], [1.512, 7.191, 22.049], [9.35, 8.939, 23.153], [2.301, 9.539, 14.024], [6.541, 2.209, 17.799], [6.702, 6.989, 19.907], [1.244, 7.568, 19.784], [5.392, 7.194, 23.529], [7.708, 6.864, 17.828], [8.204, 0.19, 23.578], [4.958, 5.589, 19.521], [2.624, 1.941, 21.766], [1.044, 6.859, 17.604], [0.732, 4.864, 17.616], [9.291, 2.463, 18.375], [0.145, 7.194, 23.523], [8.204, 3.691, 23.577], [4.097, 8.939, 23.154], [6.761, 7.191, 22.055], [0.918, 7.088, 15.67], [0.097, 5.447, 21.566], [2.79, 8.871, 19.438], [7.872, 1.941, 21.766], [7.918, 8.976, 18.834], [2.534, 8.47, 17.531], [6.885, 3.915, 16.522], [1.512, 3.691, 22.049], [5.88, 8.877, 19.318], [8.204, 7.19, 23.579], [5.393, 0.193, 23.527], [7.873, 5.442, 21.766], [4.264, 10.157, 18.81], [5.225, 2.242, 19.378], [7.875, 8.94, 21.767], [5.393, 3.693, 23.529], [4.096, 5.44, 23.155], [3.9, 2.209, 17.758], [5.98, 5.446, 17.826], [4.097, 1.94, 23.156], [8.006, 0.879, 18.421], [9.457, 0.283, 19.732], [0.098, 8.945, 21.566], [5.346, 5.446, 21.572], [6.416, 3.749, 19.98], [0.144, 3.692, 23.521], [2.952, 3.692, 23.577], [10.148, 9.596, 15.064], [5.906, 8.019, 17.524], [0.419, 1.718, 19.344], [3.907, 3.862, 19.604], [6.762, 0.19, 22.055], [6.514, 0.413, 19.851], [1.294, 1.941, 17.517], [1.752, 6.857, 12.944], [2.952, 0.19, 23.578], [0.759, 8.301, 14.009], [0.097, 1.946, 21.564], [2.626, 8.941, 21.763], [1.588, 0.047, 19.891], [9.348, 5.441, 23.151], [6.761, 3.691, 22.055], [5.346, 1.946, 21.571], [2.506, 3.776, 18.042], [4.208, 7.513, 19.76], [2.951, 7.191, 23.576], [9.828, 8.764, 19.568], [2.624, 5.441, 21.764], [8.141, 1.721, 13.125], [5.886, 5.008, 15.279], [3.127, 0.303, 16.737], [3.167, 5.757, 17.905], [1.338, 3.441, 19.823], [4.535, 6.728, 16.152], [10.2, 3.354, 16.116], [6.346, 4.677, 12.894], [8.103, 3.722, 11.671], [9.664, 4.739, 19.523], [6.325, 8.37, 11.61], [4.463, 9.26, 15.361], [1.152, 2.04, 11.207], [8.416, 5.043, 17.039], [1.529, 5.409, 10.182], [9.537, 6.874, 18.754]]}, "structure_after_r2SCAN": {"cell_angstrom": [10.5, 10.5, 29.0], "elements": "O O Si Si O O O O O Si O O O Si Si Si O O Si O Si O O Si O Si O Si O O O O O O O Si Si O Si O Si Si Si O O O Si Si O Si O O O O Si O O Si O O O O O O Si O O O O O Si O Hf O O O O Hf Hf Hf O O O O O Hf O Hf O Hf O O O O Hf Hf O O Hf O O O Hf Hf Hf O O O O Hf O O Hf O O Hf Hf O O O O O O O O Hf O Hf O O O O Hf O O O Hf Hf O Hf O O Hf O La O La O O La La Na O Na Na O O O Na O", "tags": "0101110001010011111010110011101101100000001000010100000110111011010100112212122211112121211122221212111212221122211211221221111211121221222112121111111111111111", "positions_angstrom": [[4.548, 9.423, 6.462], [9.791, 3.679, 9.452], [1.286, 8.733, 9.071], [0.737, 0.914, 10.097], [6.163, 2.362, 12.764], [3.961, 2.129, 11.247], [8.358, 1.677, 8.632], [8.595, 7.397, 7.926], [8.01, 4.345, 7.737], [5.018, 5.623, 10.194], [7.079, 8.586, 5.973], [9.776, 0.486, 10.716], [4.397, 6.359, 8.849], [4.321, 5.8, 7.352], [4.07, 9.414, 13.608], [4.728, 1.73, 12.644], [8.722, 8.617, 10.118], [3.876, 5.388, 13.81], [9.308, 4.472, 10.79], [0.946, 1.65, 8.614], [9.297, 7.302, 9.383], [2.76, 8.645, 8.384], [5.947, 1.432, 9.851], [3.187, 3.884, 14.098], [8.089, 6.135, 5.746], [7.242, 4.876, 6.393], [8.734, 8.202, 15.927], [4.655, 2.454, 9.823], [4.713, 10.585, 12.685], [6.336, 0.711, 5.49], [6.274, 6.241, 10.877], [3.748, 5.84, 11.23], [6.229, 2.314, 7.53], [2.247, 3.847, 12.802], [10.563, 2.584, 13.514], [0.662, 1.818, 7.004], [0.393, 9.435, 6.396], [3.767, 2.085, 8.464], [6.037, 2.273, 5.932], [2.039, 2.406, 6.428], [8.977, 3.139, 8.201], [6.831, 1.205, 8.53], [9.186, 9.571, 11.38], [0.237, 0.528, 6.097], [6.647, 10.227, 7.909], [4.456, 2.57, 5.791], [3.451, 2.866, 7.047], [9.599, 9.568, 16.032], [1.895, 8.942, 5.955], [0.904, 3.146, 12.284], [9.952, 2.892, 6.919], [6.951, 3.549, 5.421], [3.434, 4.455, 7.329], [9.718, 8.455, 5.803], [8.378, 7.651, 6.338], [5.063, 4.021, 9.805], [0.224, 4.478, 11.606], [3.227, 8.516, 6.81], [7.923, 10.021, 12.23], [10.265, 8.672, 12.149], [3.932, 2.396, 13.967], [3.613, 6.975, 6.482], [2.532, 3.936, 15.539], [4.422, 7.861, 13.031], [6.135, 9.835, 6.412], [9.047, 5.995, 10.267], [0.512, 7.299, 9.248], [10.694, 9.401, 17.29], [0.296, 9.447, 8.009], [5.799, 5.492, 6.786], [3.48, 6.516, 12.671], [1.494, 9.931, 10.164], [1.758, 0.45, 21.682], [5.593, 9.205, 21.203], [8.698, 0.411, 16.269], [0.389, 0.454, 23.155], [8.261, 3.153, 15.042], [9.595, 2.2, 22.782], [1.757, 7.45, 21.681], [9.595, 9.199, 22.785], [2.479, 9.625, 13.671], [6.751, 2.456, 17.437], [6.96, 7.271, 19.543], [1.499, 7.821, 19.432], [5.638, 7.453, 23.161], [7.972, 7.172, 17.458], [8.45, 0.45, 23.211], [5.192, 5.843, 19.181], [2.87, 2.2, 21.399], [1.281, 7.079, 17.326], [0.942, 5.113, 17.378], [9.493, 2.728, 18.037], [0.39, 7.453, 23.156], [8.449, 3.951, 23.209], [4.342, 9.199, 22.786], [7.006, 7.451, 21.687], [1.075, 7.241, 15.375], [0.342, 5.706, 21.198], [3.044, 9.133, 19.068], [8.118, 2.201, 21.399], [8.172, 9.262, 18.455], [2.762, 8.688, 17.182], [7.098, 4.23, 16.228], [1.757, 3.951, 21.682], [6.132, 9.154, 18.952], [8.449, 7.45, 23.212], [5.638, 0.452, 23.16], [8.118, 5.702, 21.398], [4.495, 10.429, 18.472], [5.463, 2.494, 19.028], [8.12, 9.2, 21.399], [5.638, 3.952, 23.161], [4.342, 5.7, 22.787], [4.119, 2.476, 17.431], [6.206, 5.754, 17.487], [4.342, 2.199, 22.788], [8.217, 1.141, 18.03], [9.635, 0.564, 19.395], [0.343, 9.205, 21.199], [5.592, 5.705, 21.204], [6.669, 4.01, 19.602], [0.389, 3.952, 23.154], [3.197, 3.951, 23.209], [10.426, 9.873, 14.692], [6.188, 8.331, 17.153], [0.606, 1.968, 19.02], [4.152, 4.115, 19.287], [7.007, 0.45, 21.688], [6.755, 0.68, 19.487], [1.499, 2.148, 17.224], [1.966, 6.973, 12.65], [3.198, 0.45, 23.21], [0.926, 8.407, 13.746], [0.342, 2.205, 21.197], [2.871, 9.201, 21.395], [1.767, 0.27, 19.523], [9.594, 5.7, 22.784], [7.006, 3.951, 21.687], [5.591, 2.206, 21.203], [2.72, 4.016, 17.765], [4.467, 7.773, 19.369], [3.196, 7.45, 23.209], [10.09, 9.083, 19.199], [2.87, 5.701, 21.397], [8.304, 1.736, 13.133], [6.186, 5.341, 14.944], [3.284, 0.618, 16.387], [3.384, 5.985, 17.568], [1.568, 3.677, 19.5], [4.774, 7.026, 15.87], [10.405, 3.634, 15.854], [6.611, 4.776, 12.748], [8.25, 3.706, 11.657], [9.829, 5.019, 19.17], [6.451, 8.407, 11.441], [4.63, 9.492, 15.098], [1.25, 2.03, 11.149], [8.655, 5.33, 16.726], [1.63, 5.803, 10.539], [9.798, 7.184, 18.383]]}, "run_times": ["melt and quench of 2 cells with the learned potential PET-MAD, 64 runs (160 atoms): 2,275 to 6,032 s each on 4 vCPUs (AMD EPYC, Intel Xeon).", "r²SCAN relaxation, 125 runs (160 atoms): 146 to 963 s each on 16 vCPUs (AMD EPYC, Intel Xeon).", "HSE06 single point, 4 runs (160 atoms): 442 to 851 s each on 16 vCPUs (AMD EPYC, Intel Xeon)."]}